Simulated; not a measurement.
{"formula": "YFeRuB2", "space_group": "I-4m2", "property": "Mössbauer parameters", "of": {"nucleus": "99Ru"}, "method": {"name": "r²SCAN", "program": "dft", "known_error": "In our tests its isomer shifts missed 11 measured ones by 0.06 mm/s on average, of a range of 1.9."}, "notes": ["The parameters are for atoms at rest. Velocities are for the γ ray of 89.4 keV. The coupling is eQVzz, for the excited level's tabulated quadrupole moment Q of +231 mb (Stone, IAEA, INDC(NDS)-0833, 2021).", "The hyperfine field rests on the calculated magnetic order, leaves out its orbital and dipolar parts, which can be as large, and isn't given as a value. In our tests on two oxides, with parallel spins, it was 0.9 and 2.9 times the measured one.", "The isomer shift is against Ru metal, from the density at the nucleus by a straight line that is fitted to the measured shifts of 11 sites. Four of those are complex ions, which we calculated in salts of our own choice. We haven't compared this nucleus's calculated couplings with measured ones.", "The gradients are those of the magnetic state, whose order, uneven filling of the orbitals or slight distortion can give a site a gradient or an asymmetry that the structure's symmetry forbids.", "The remaining notes are on the crystal's structure and ground state.", "r²SCAN puts the magnetic metals Cr, Fe and Co too low in energy beside many of their compounds, so one that has been made can seem unstable, most of all where that element is among its competing phases.", "r²SCAN can give a metal moments that are too large, or that the real one lacks, and can choose the wrong order."], "values": {"sites": {"Ru": {"isomer_shift_mm_per_s": 0.04, "quadrupole_coupling_mm_per_s": 0.36, "Vzz_1e21_V_per_m2": 4.6, "asymmetry": 0, "Vzz_axis": "along c", "contact_hyperfine_field_T": null}}}, "structure": {"cell": {"a": 3.638, "c": 9.846}, "sites": [["Y", "2a", 0, 0, 0], ["Fe", "2c", 0, 0.5, 0.25], ["Ru", "2d", 0, 0.5, 0.75], ["B", "4e", 0, 0, 0.3638]], "relaxed_in": "r²SCAN", "starting_structure": "a calculated one from the Alexandria database"}, "ground_state": {"method": "r²SCAN", "program": "dft", "energy_above_hull_meV_per_atom": 94, "magnetic_order": "ferromagnetic"}, "notes_on_the_results": {"notes": ["At Ru the calculation gives a contact hyperfine field of −13.9 T, counted as positive along the crystal's net spin moment.", "By Löwdin's projections, Ru's d orbitals hold 7.25 electrons, and dxy + dx²−y² − (dxz + dyz)/2 − dz² is −0.13, with z along the axis of Vzz. These counts move charge from anions to cations, so they compare only between sites with like neighbours, and to about 0.03 electron. A positive imbalance makes Vzz more positive, but uneven p orbitals, which aren't counted, often outweigh it."]}, "run_times": {"this_property": ["r²SCAN single point with electric field gradients (5 atoms, 6,561 k-points, spin-polarised): 46 s on 16 vCPUs (AMD EPYC).", "r²SCAN single point with electric field gradients (5 atoms, 3,087 k-points, spin-polarised): 76 s on 4 vCPUs (AMD EPYC).", "r²SCAN single point (5 atoms, 1,568 k-points, spin-polarised): 44 s on 4 vCPUs (AMD EPYC).", "Together these used 20 vCPU-minutes."]}}